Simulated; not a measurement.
{"series": "Core levels of the products of the adsorption of SiH2Cl2 on hydroxylated crystalline oxides", "what_changes": "the oxide", "about": "These values are gathered from the members' own records, and the series may have further members that aren't given here. A pair of members is compared in the methods that have both. The methods disagree on it if two put it in opposite orders, each by more than any stated margin, and it's otherwise too close to tell if one is within that margin. Signs are counted likewise. A percentage is null where the mean size is within the margin. Agreement between methods doesn't show that they're right.", "quantities": [{"quantity": "Si 2p3/2 binding energy from the clean face's vacuum level, in eV", "methods_and_checks": ["Plane-wave PAW DFT in VASP 6.6.1, as the difference of total energies with and without a core hole, corrected on a surface for the hole's periodic images. Each functional takes the same structure, which r²SCAN+rVV10 in our DFT code relaxed, mostly from a learned potential's proposal. Each element's binding energies are tied to one measured line, so the functionals' agreement on their size shows little, and it's their changes between members that test them. The runs have a frozen core, and on our test molecules r²SCAN's 2p shifts of Al, Si, P and S were on average 6 to 7% larger than all-electron PySCF's, by up to 0.6 eV, and some metals' were off by as large a share or more. A small shift whose initial- and final-state parts nearly cancel can be off by a larger one. A member with unlike atoms of an element gives the sort that its note names. Unless the quantity names an element, that atom can be of another element from one member to the next, as the one that binds comes first. Outside metals each face has its own zero, its vacuum level, so a change of binding energy between faces includes that of their potentials, and spectra wouldn't show it as it stands. Members can differ in their site and coverage, and their own records have the known errors."], "members": [{"member": "hydroxylated MgO(111), with 13.1 bridging OH per nm²", "note": "2p3/2 of Si in SiH2, bonded to 2 H, and to 2 O of the surface; its sort is unchecked against measurements", "r²SCAN": 104.76, "HSE06": 104.75, "PBEsol": 104.62}, {"member": "hydroxylated wurtzite ZnO(0001), with 5.6 bridging OH per nm²", "note": "2p3/2 of Si in ClH2Si, bonded to 2 H and Cl, and to O of the surface; its own record has a doubt; its sort is unchecked against measurements", "r²SCAN": 105.0, "HSE06": 105.04, "PBEsol": 104.87}, {"member": "hydroxylated monoclinic ZrO₂(-111), with 4.5 bridging OH per nm²", "note": "2p3/2 of Si in SiH2, bonded to 2 H, and to 2 O of the surface; its sort is unchecked against measurements", "r²SCAN": 106.33, "HSE06": 106.42, "PBEsol": 106.2}, {"member": "hydroxylated hexagonal La₂O₃(0001), with 10.0 OH per nm²", "note": "2p3/2 of Si in SiH2, bonded to 2 H, and to 2 O of the surface; its own record has a doubt; its sort is unchecked against measurements. Its energy was slow to settle, as La₂O₃'s is without a hole too.", "r²SCAN": 106.26, "HSE06": 106.33, "PBEsol": 106.07}], "agreement": {"margin": 0.1, "all methods": {"on_each_member's_sign": {"agree": 4, "disagree": 0}, "on_each_pair's_order": {"agree": 5, "disagree": 0, "too_close_to_tell": 1}}, "HSE06 against r²SCAN": {"on_each_member's_sign": {"agree": 4, "disagree": 0}, "on_each_pair's_order": {"agree": 5, "disagree": 0, "too_close_to_tell": 1}, "mean_difference": 0.0475, "mean_absolute_difference_as_percent_of_the_mean_size": 0.0, "mean_absolute_difference_in_changes_between_members_as_percent_of_their_mean_size": 5.5}, "PBEsol against r²SCAN": {"on_each_member's_sign": {"agree": 4, "disagree": 0}, "on_each_pair's_order": {"agree": 5, "disagree": 0, "too_close_to_tell": 1}, "mean_difference": -0.148, "mean_absolute_difference_as_percent_of_the_mean_size": 0.1, "mean_absolute_difference_in_changes_between_members_as_percent_of_their_mean_size": 3.2}}}, {"quantity": "shift from free SiH2Cl2's Si bonded to 2 H and 2 Cl, in eV", "methods_and_checks": ["Plane-wave PAW DFT in VASP 6.6.1, as the difference of total energies with and without a core hole, corrected on a surface for the hole's periodic images. Each functional takes the same structure, which r²SCAN+rVV10 in our DFT code relaxed, mostly from a learned potential's proposal. Each element's binding energies are tied to one measured line, so the functionals' agreement on their size shows little, and it's their changes between members that test them. The runs have a frozen core, and on our test molecules r²SCAN's 2p shifts of Al, Si, P and S were on average 6 to 7% larger than all-electron PySCF's, by up to 0.6 eV, and some metals' were off by as large a share or more. A small shift whose initial- and final-state parts nearly cancel can be off by a larger one. A member with unlike atoms of an element gives the sort that its note names. Unless the quantity names an element, that atom can be of another element from one member to the next, as the one that binds comes first. Outside metals each face has its own zero, its vacuum level, so a change of binding energy between faces includes that of their potentials, and spectra wouldn't show it as it stands. Members can differ in their site and coverage, and their own records have the known errors."], "members": [{"member": "hydroxylated MgO(111), with 13.1 bridging OH per nm²", "note": "2p3/2 of Si in SiH2, bonded to 2 H, and to 2 O of the surface; counted from free SiH2Cl2's Si bonded to 2 H and 2 Cl; its sort is unchecked against measurements", "r²SCAN": -4.08, "HSE06": -4.13, "PBEsol": -4.11}, {"member": "hydroxylated wurtzite ZnO(0001), with 5.6 bridging OH per nm²", "note": "2p3/2 of Si in ClH2Si, bonded to 2 H and Cl, and to O of the surface; counted from free SiH2Cl2's Si bonded to 2 H and 2 Cl; its own record has a doubt; its sort is unchecked against measurements", "r²SCAN": -3.85, "HSE06": -3.84, "PBEsol": -3.86}, {"member": "hydroxylated monoclinic ZrO₂(-111), with 4.5 bridging OH per nm²", "note": "2p3/2 of Si in SiH2, bonded to 2 H, and to 2 O of the surface; counted from free SiH2Cl2's Si bonded to 2 H and 2 Cl; its sort is unchecked against measurements", "r²SCAN": -2.51, "HSE06": -2.47, "PBEsol": -2.54}, {"member": "hydroxylated hexagonal La₂O₃(0001), with 10.0 OH per nm²", "note": "2p3/2 of Si in SiH2, bonded to 2 H, and to 2 O of the surface; counted from free SiH2Cl2's Si bonded to 2 H and 2 Cl; its own record has a doubt; its sort is unchecked against measurements. Its energy was slow to settle, as La₂O₃'s is without a hole too.", "r²SCAN": -2.58, "HSE06": -2.55, "PBEsol": -2.66}], "agreement": {"margin": 0.1, "all methods": {"on_each_member's_sign": {"agree": 4, "disagree": 0}, "on_each_pair's_order": {"agree": 5, "disagree": 0, "too_close_to_tell": 1}}, "HSE06 against r²SCAN": {"on_each_member's_sign": {"agree": 4, "disagree": 0}, "on_each_pair's_order": {"agree": 5, "disagree": 0, "too_close_to_tell": 1}, "mean_difference": 0.0075, "mean_absolute_difference_as_percent_of_the_mean_size": 1.0, "mean_absolute_difference_in_changes_between_members_as_percent_of_their_mean_size": 4.8}, "PBEsol against r²SCAN": {"on_each_member's_sign": {"agree": 4, "disagree": 0}, "on_each_pair's_order": {"agree": 5, "disagree": 0, "too_close_to_tell": 1}, "mean_difference": -0.0375, "mean_absolute_difference_as_percent_of_the_mean_size": 1.2, "mean_absolute_difference_in_changes_between_members_as_percent_of_their_mean_size": 3.5}}}, {"quantity": "Cl 2p3/2 binding energy from the clean face's vacuum level, in eV", "methods_and_checks": ["Plane-wave PAW DFT in VASP 6.6.1, as the difference of total energies with and without a core hole, corrected on a surface for the hole's periodic images. Each functional takes the same structure, which r²SCAN+rVV10 in our DFT code relaxed, mostly from a learned potential's proposal. Each element's binding energies are tied to one measured line, so the functionals' agreement on their size shows little, and it's their changes between members that test them. The runs have a frozen core, and on our test molecules r²SCAN's 2p shifts of Al, Si, P and S were on average 6 to 7% larger than all-electron PySCF's, by up to 0.6 eV, and some metals' were off by as large a share or more. A small shift whose initial- and final-state parts nearly cancel can be off by a larger one. A member with unlike atoms of an element gives the sort that its note names. Unless the quantity names an element, that atom can be of another element from one member to the next, as the one that binds comes first. Outside metals each face has its own zero, its vacuum level, so a change of binding energy between faces includes that of their potentials, and spectra wouldn't show it as it stands. Members can differ in their site and coverage, and their own records have the known errors."], "members": [{"member": "hydroxylated MgO(111), with 13.1 bridging OH per nm²", "note": "2p3/2 of Cl (which has no bond to the surface); its sort is unchecked against measurements", "r²SCAN": 200.14, "HSE06": 200.03, "PBEsol": 200.29}, {"member": "hydroxylated wurtzite ZnO(0001), with 5.6 bridging OH per nm²", "note": "2p3/2 of Cl, bonded to Zn of the surface; its own record has a doubt; its sort is unchecked against measurements", "r²SCAN": 201.52, "HSE06": 201.46, "PBEsol": 201.58}, {"member": "hydroxylated monoclinic ZrO₂(-111), with 4.5 bridging OH per nm²", "note": "2p3/2 of Cl, bonded to Zr of the surface; its sort is unchecked against measurements", "r²SCAN": 202.25, "HSE06": 202.24, "PBEsol": 202.35}, {"member": "hydroxylated hexagonal La₂O₃(0001), with 10.0 OH per nm²", "note": "2p3/2 of Cl, bonded to La of the surface; its own record has a doubt; its sort is unchecked against measurements. Its energy was slow to settle, as La₂O₃'s is without a hole too.", "r²SCAN": 201.83, "HSE06": 201.81, "PBEsol": 201.93}], "agreement": {"margin": 0.1, "all methods": {"on_each_member's_sign": {"agree": 4, "disagree": 0}, "on_each_pair's_order": {"agree": 6, "disagree": 0}}, "HSE06 against r²SCAN": {"on_each_member's_sign": {"agree": 4, "disagree": 0}, "on_each_pair's_order": {"agree": 6, "disagree": 0}, "mean_difference": -0.05, "mean_absolute_difference_as_percent_of_the_mean_size": 0.0, "mean_absolute_difference_in_changes_between_members_as_percent_of_their_mean_size": 5.1}, "PBEsol against r²SCAN": {"on_each_member's_sign": {"agree": 4, "disagree": 0}, "on_each_pair's_order": {"agree": 6, "disagree": 0}, "mean_difference": 0.102, "mean_absolute_difference_as_percent_of_the_mean_size": 0.1, "mean_absolute_difference_in_changes_between_members_as_percent_of_their_mean_size": 4.1}}}, {"quantity": "shift from free SiH2Cl2's Cl bonded to Si, in eV", "methods_and_checks": ["Plane-wave PAW DFT in VASP 6.6.1, as the difference of total energies with and without a core hole, corrected on a surface for the hole's periodic images. Each functional takes the same structure, which r²SCAN+rVV10 in our DFT code relaxed, mostly from a learned potential's proposal. Each element's binding energies are tied to one measured line, so the functionals' agreement on their size shows little, and it's their changes between members that test them. The runs have a frozen core, and on our test molecules r²SCAN's 2p shifts of Al, Si, P and S were on average 6 to 7% larger than all-electron PySCF's, by up to 0.6 eV, and some metals' were off by as large a share or more. A small shift whose initial- and final-state parts nearly cancel can be off by a larger one. A member with unlike atoms of an element gives the sort that its note names. Unless the quantity names an element, that atom can be of another element from one member to the next, as the one that binds comes first. Outside metals each face has its own zero, its vacuum level, so a change of binding energy between faces includes that of their potentials, and spectra wouldn't show it as it stands. Members can differ in their site and coverage, and their own records have the known errors."], "members": [{"member": "hydroxylated MgO(111), with 13.1 bridging OH per nm²", "note": "2p3/2 of Cl (which has no bond to the surface); counted from free SiH2Cl2's Cl bonded to Si; its sort is unchecked against measurements", "r²SCAN": -6.32, "HSE06": -6.41, "PBEsol": -6.16}, {"member": "hydroxylated wurtzite ZnO(0001), with 5.6 bridging OH per nm²", "note": "2p3/2 of Cl, bonded to Zn of the surface; counted from free SiH2Cl2's Cl bonded to Si; its own record has a doubt; its sort is unchecked against measurements", "r²SCAN": -4.93, "HSE06": -4.97, "PBEsol": -4.87}, {"member": "hydroxylated monoclinic ZrO₂(-111), with 4.5 bridging OH per nm²", "note": "2p3/2 of Cl, bonded to Zr of the surface; counted from free SiH2Cl2's Cl bonded to Si; its sort is unchecked against measurements", "r²SCAN": -4.21, "HSE06": -4.2, "PBEsol": -4.11}, {"member": "hydroxylated hexagonal La₂O₃(0001), with 10.0 OH per nm²", "note": "2p3/2 of Cl, bonded to La of the surface; counted from free SiH2Cl2's Cl bonded to Si; its own record has a doubt; its sort is unchecked against measurements. Its energy was slow to settle, as La₂O₃'s is without a hole too.", "r²SCAN": -4.63, "HSE06": -4.63, "PBEsol": -4.53}], "agreement": {"margin": 0.1, "all methods": {"on_each_member's_sign": {"agree": 4, "disagree": 0}, "on_each_pair's_order": {"agree": 6, "disagree": 0}}, "HSE06 against r²SCAN": {"on_each_member's_sign": {"agree": 4, "disagree": 0}, "on_each_pair's_order": {"agree": 6, "disagree": 0}, "mean_difference": -0.03, "mean_absolute_difference_as_percent_of_the_mean_size": 0.7, "mean_absolute_difference_in_changes_between_members_as_percent_of_their_mean_size": 5.1}, "PBEsol against r²SCAN": {"on_each_member's_sign": {"agree": 4, "disagree": 0}, "on_each_pair's_order": {"agree": 6, "disagree": 0}, "mean_difference": 0.105, "mean_absolute_difference_as_percent_of_the_mean_size": 2.1, "mean_absolute_difference_in_changes_between_members_as_percent_of_their_mean_size": 4.5}}}, {"quantity": "shift from the substrate's own line, of a surface atom that the species has changed, in eV", "methods_and_checks": ["Plane-wave PAW DFT in VASP 6.6.1, as the difference of total energies with and without a core hole, corrected on a surface for the hole's periodic images. Each functional takes the same structure, which r²SCAN+rVV10 in our DFT code relaxed, mostly from a learned potential's proposal. Each element's binding energies are tied to one measured line, so the functionals' agreement on their size shows little, and it's their changes between members that test them. The runs have a frozen core, and on our test molecules r²SCAN's 2p shifts of Al, Si, P and S were on average 6 to 7% larger than all-electron PySCF's, by up to 0.6 eV, and some metals' were off by as large a share or more. A small shift whose initial- and final-state parts nearly cancel can be off by a larger one. A member with unlike atoms of an element gives the sort that its note names. Unless the quantity names an element, that atom can be of another element from one member to the next, as the one that binds comes first. Outside metals each face has its own zero, its vacuum level, so a change of binding energy between faces includes that of their potentials, and spectra wouldn't show it as it stands. Members can differ in their site and coverage, and their own records have the known errors."], "members": [{"member": "hydroxylated MgO(111), with 13.1 bridging OH per nm²", "note": "1s of surface O bonded to H and 2 Mg, and to Si of the species; its sort is unchecked against measurements", "r²SCAN": 2.78, "HSE06": 2.79, "PBEsol": 2.61}, {"member": "hydroxylated wurtzite ZnO(0001), with 5.6 bridging OH per nm²", "note": "2p3/2 of surface Zn bonded to 3 O, and to Cl of the species; its own record has a doubt; its sort is unchecked against measurements. Its polar slab has a field that, by a PBEsol test of one ending, lowers the top's lines against the substrate's own by roughly 0.2 eV, which can be most of a shift.", "r²SCAN": 0.33, "HSE06": 0.36, "PBEsol": 0.29}, {"member": "hydroxylated monoclinic ZrO₂(-111), with 4.5 bridging OH per nm²", "note": "3d5/2 of surface Zr bonded to 6 O, and to Cl of the species; the mean of 1 at -0.21 and 1 at 0.19 in r²SCAN; its sort is unchecked against measurements", "r²SCAN": -0.01, "HSE06": -0.01, "PBEsol": -0.02}, {"member": "hydroxylated hexagonal La₂O₃(0001), with 10.0 OH per nm²", "note": "1s of surface O bonded to H and 2 La, and to Si of the species; its own record has a doubt; its sort is unchecked against measurements. Its energy was slow to settle, as La₂O₃'s is without a hole too.", "r²SCAN": 4.47, "HSE06": 4.52, "PBEsol": 4.12}], "agreement": {"margin": 0.1, "all methods": {"on_each_member's_sign": {"agree": 3, "disagree": 0, "too_close_to_tell": 1}, "on_each_pair's_order": {"agree": 6, "disagree": 0}}, "HSE06 against r²SCAN": {"on_each_member's_sign": {"agree": 3, "disagree": 0, "too_close_to_tell": 1}, "on_each_pair's_order": {"agree": 6, "disagree": 0}, "mean_difference": 0.0225, "mean_absolute_difference_as_percent_of_the_mean_size": 1.2, "mean_absolute_difference_in_changes_between_members_as_percent_of_their_mean_size": 1.1}, "PBEsol against r²SCAN": {"on_each_member's_sign": {"agree": 3, "disagree": 0, "too_close_to_tell": 1}, "on_each_pair's_order": {"agree": 6, "disagree": 0}, "mean_difference": -0.142, "mean_absolute_difference_as_percent_of_the_mean_size": 7.5, "mean_absolute_difference_in_changes_between_members_as_percent_of_their_mean_size": 7.2}}}]}